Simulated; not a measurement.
{"formula": "LaMn4O(BO3)3", "space_group": "Cm", "property": "surface energy and band edges", "of": {"face": "(1 1 -2)", "terminations": ["LaMnO4B2 (out of LaMn2O6B2), with 2 O (out of MnO2) at 0.34 Å and MnO at 0.47 Å beneath it as cut", "Mn (out of MnO2), with MnO2 (out of LaMn2O6B2) at 0.35 Å and B at 1.23 Å beneath it as cut"]}, "method": {"name": "r²SCAN+U (U = 1.7 eV on Mn) on a slab", "program": "dft"}, "notes": ["The cut isn't flat, but goes round some atoms.", "The cut breaks 15.0 Mn–O (2.16 to 2.56 Å) and 3.3 La–O (2.31 to 2.47 Å) bonds per nm², for the two new faces together.", "The slab's two sides differ, so its energy and stress are their means, and any pair of numbers is in the order of the terminations.", "With a U, the d or f electrons at a face may have several states, and no other was sought.", "The slab is bare and stoichiometric. A learned potential (PET-OMat) chose its cut and starting positions, from which r²SCAN+U relaxed it, with its middle held.", "The remaining notes are on the crystal's structure and ground state.", "In our tests on oxides of divalent Mn or Ni, the gap in r²SCAN with a U was mostly too narrow, by up to 1.8 eV.", "r²SCAN+U can choose the wrong magnetic order, or give one to a crystal that really has none."], "caution": "Some of these results are doubtful; see the notes after them.", "values": {"mean_surface_energy_J_per_m2": null, "ionisation_energy_eV": null, "electron_affinity_eV": null}, "structure": {"cell": {"a": 7.816, "b": 15.512, "c": 3.447, "beta": 100.25}, "sites": [["La", "2a", -0.0022, 0, -0.0017], ["Mn", "4b", 0.1557, 0.3845, 0.3476], ["Mn", "4b", 0.2968, 0.1783, 0.6775], ["B", "2a", 0.3994, 0, 0.7248], ["B", "4b", 0.4762, 0.3011, 0.1058], ["O", "2a", 0.2223, 0, 0.6032], ["O", "2a", 0.799, 0, 0.4152], ["O", "4b", 0.129, 0.1532, 0.1115], ["O", "4b", 0.3212, 0.3353, 0.9133], ["O", "4b", 0.478, 0.2235, 0.2974], ["O", "4b", 0.4852, 0.0776, 0.7835]], "relaxed_in": "r²SCAN+U (U = 1.7 eV on Mn)", "starting_structure": "a calculated one from the Open Quantum Materials Database", "slab": {"atoms": 126, "thickness_A": 12.0, "surface_cell": {"a": 8.68, "b": 13.97, "gamma": 82.1}}}, "ground_state": {"method": "r²SCAN+U", "program": "dft", "energy_above_hull_meV_per_atom": 40, "magnetic_order": "antiferromagnetic"}, "notes_on_the_results": {"notes": ["More than 3.5 Å below the face, neighbouring atoms move 0.5 Å against each other as the slab relaxes, so it may no longer be a piece of this crystal. So its figures are unreliable, and none is given as a value."], "on_the_method": {"known_error": "None applies, since it gives no value."}}, "run_times": {"this_property": ["The learned potential PET-OMat, first guess at the structure, which DFT may not use (18 atoms): 12 s on 4 vCPUs (Intel Xeon).", "The learned potential PET-OMat, screening and relaxations of candidate slabs, 6 runs: from 8 s (at most 96 atoms) to 10 min (at most 96 atoms, 12 faces) on 16 vCPUs, summing to 21 min.", "r²SCAN+U single point, 26 runs (spin-polarised): from 8 s (18 atoms, 72 k-points) to 22 min (108 atoms, 49 k-points, cell with vacuum) on 16 vCPUs, summing to 2.5 h.", "r²SCAN+U single point, 2 runs (180 atoms, 28 k-points, spin-polarised, cell with vacuum): 12 to 14 min each on 32 vCPUs (AMD EPYC).", "r²SCAN+U relaxation in a fixed cell, 6 runs (spin-polarised, cell with vacuum): from 45 s (36 atoms, 15 k-points, 7 steps) to 23 min (108 atoms, 25 k-points, 10 steps) on 16 vCPUs, summing to 31 min.", "r²SCAN+U single point with band energies, 2 runs (spin-polarised): 8 s (18 atoms, 45 k-points, bands at 1 k-point) and 3.4 min (54 atoms, 18 k-points, bands at 38 k-points, cell with vacuum) on 16 vCPUs.", "HSE06 single point with band energies (18 atoms, 45 k-points, bands at 2 k-points, spin-polarised): 90 s on 16 vCPUs (Intel Xeon).", "HSE06 single point, 2 runs (spin-polarised, cell with vacuum): 2.2 min (36 atoms, 8 k-points) and 8.8 min (72 atoms, 9 k-points) on 16 vCPUs (Intel Xeon).", "Together these used 71 vCPU-hours.", "These runs were for 8 cuts of its faces together."]}}